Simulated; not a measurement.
{"formula": "Y6CoIn2", "space_group": "Fm-3m", "property": "magnetic ground state among collinear orders", "method": {"name": "r²SCAN", "program": "dft", "known_error": "On metals of V to Ni other than oxides and halides in our tests, it told rightly whether a magnet has a net moment or is an antiferromagnet in 82 of 96, made strong magnets' net moments 14% too large on average, and gave moments to 13 of 22 that have no magnetic order. Its competing phases and elements may have used any of our builds. Put on one zero, their energies agreed within 0.13 meV per atom in nine of ten, but about one magnetic run in fifty ended in another state."}, "notes": ["The moments are spins alone, and a site's is that within a sphere whose radius is about 0.4 of its atom's shortest bond.", "The polarisation is averaged over about 0.1 eV.", "Moments that are too large can reverse the polarisation's sign, as they do in iron.", "r²SCAN puts the magnetic metals Cr, Fe and Co too low in energy beside many of their compounds, so one that has been made can seem unstable, most of all where that element is among its competing phases.", "In our tests r²SCAN made most magnetic metals' net moments too large, a few by over half. A weak moment can be several times too large, and even a large one may not be real."], "caution": "Some of these results are doubtful; see the notes after them.", "values": {"magnetic_order": "ferrimagnetic", "kind_of_order_is_decided_in_this_method": false, "net_moment_μB_per_formula_unit": 2.21, "magnetisation_T": 0.1, "site_moments_μB": {"Y": 0.13, "Co": -0.4}, "spin_polarisation_at_fermi_level_percent": 53, "list_of_orders": [{"order": "parallel spins on Co", "energy_meV_per_magnetic_atom": 0}, {"order": "spins opposed in half of the Co–Co pairs at 7.11 Å", "energy_meV_per_magnetic_atom": 3.8}, {"order": "spins opposed in 1/3 of the Co–Co pairs at 7.11 Å", "energy_meV_per_magnetic_atom": 9.4}, {"order": "spins opposed in 2/3 of the Co–Co pairs at 7.11 Å", "energy_meV_per_magnetic_atom": 29}]}, "structure": {"cell": {"a": 10.05}, "sites": [["Y", "24e", 0.2519, 0, 0], ["Co", "4a", 0, 0, 0], ["In", "8c", 0.25, 0.25, 0.25]], "relaxed_in": "r²SCAN", "starting_structure": "a calculated one from the Alexandria database"}, "ground_state": {"method": "r²SCAN", "program": "dft", "energy_above_hull_meV_per_atom": 104}, "notes_on_the_results": {"notes": ["By their coarse meshes of k-points, the list's energies can be several meV off.", "The magnetic order is undecided, since the lowest states are too close to rank with confidence. One of them has opposed spins and no net moment, and the values are for another. The largest moments, on Co, are outweighed by an opposed spin that is spread over the other atoms and between them.", "This is the lowest state found from five collinear starts. The list's distances and energies, per Co, are from rougher runs with fewer k-points, on the structure relaxed from parallel spins. With the two compared states relaxed and with the full k-points, the best other state whose large spins aren't parallel lies 2.6 meV per Co higher. Most of the moment lies outside the spheres of the atoms that count as magnetic, so these energies aren't couplings between those atoms' spins. The list leaves out the state without moments, which lies at +55."]}}